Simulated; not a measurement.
{"material": "amorphous Ti₀.₇Ca₀.₃O₁.₇ on Si₃Ge", "family": "amorphous insulators on silicon, germanium and other cubic channels", "design": {"channel": "Si3Ge", "host": "Ti", "guest": "Ca", "share": 0.3, "nitrogen": 0}, "what": "one cell of amorphous Ti₀.₇Ca₀.₃O₁.₇", "formula": "Ca12Ti28O68", "method": "Quenched from the melt with the learned potential PET-MAD, which also gave the vibrations, and relaxed with its cell in r²SCAN (our DFT code). The gap with vibrations is from one snapshot, so its difference from the gap at rest is noisy. A gap is at Γ. It passes over one filled level for every 20 anions, and up to as many empty ones that are spread over fewer than ten atoms. Our DFT code is version 0.2.0, and VASP is version 6.6.1, in our patched build r10. PET-MAD gives forces in two ways, as the gradient of its energy and by a quicker direct prediction, which needn't agree with it. This cell was quenched with the gradient, and the glasses in the method's own check against measurements with the direct forces. The optical permittivity is from r²SCAN in VASP.", "check_against_measurements": {"summary": "This method failed its check, against internal photoemission from one group on 12 channels and photoemission from seven groups on silicon. Between channels, a change in the insulator's conduction edge over the channel's valence edge was 0.68 eV off (root mean square), where 0.5 was allowed and predicting no change gives 0.70. A change of insulator was 0.69 eV off for electrons, against 0.64, and 0.87 for holes, against 0.92. Without silica, both were about twice as far off as predicting no change. Against internal photoemission, the conduction edges of insulators other than silica lay 0.5 eV too low on silicon, on average, and 0.5 eV too high on germanium. Barriers for holes were 0.7 eV too high on average, and Al₂O₃'s and HfO₂'s on silicon 0.9 to 2.3 eV too high. Nine of the alloy channels weren't compared, SiGe among them. The channel's gap, which the barrier for electrons subtracts, is unchecked, as are the density, the permittivity and the bonds.", "properties": {}}, "caveats": ["By our own rule, a cell is partly crystallised if its cations' strongest Bragg peak is over half a perfect crystal's. Glassy ones have 0.15 to 0.4 of it, and some lie between.", "The hybrid's gaps of these glasses can miss those of real films by about 2 eV either way. Silica's is 9.9 eV against a measured 8.9 (Afanas'ev and Stesmans, 2000)."], "quench_ps": 14.1, "partly_crystallised": false, "density_g_cm3": 3.331, "optical_permittivity_zz": 4.022, "gap_ev": {"r2scan": 3.494, "hse06": 4.69, "dielectric_dependent_pbe0": 5.444, "dielectric_dependent_pbe0_with_vibrations": 5.034}, "cations": {"Ca": {"anions_around": 6.583, "median_bond_angstrom": 2.423}, "Ti": {"anions_around": 5.179, "median_bond_angstrom": 1.916}}, "largest_force_left_ev_angstrom": 0.042, "structure_from_learned_potential": {"lattice_angstrom": [[11.458, 0.0, 0.0], [0.0, 11.458, 0.0], [0.0, 0.0, 11.458]], "sites_fractional": [["O", 0.8502, 0.2825, 0.7493], ["O", 0.0801, 0.5799, 0.9315], ["O", 0.1424, 0.7415, 0.5052], ["O", 0.6881, 0.3076, 0.2466], ["O", 0.3006, 0.1053, 0.2383], ["O", 0.3245, 0.5281, 0.1963], ["Ti", 0.6106, 0.9941, 0.9783], ["Ti", 0.1978, 0.6008, 0.8339], ["Ti", 0.1669, 0.312, 0.8844], ["O", 0.5157, 0.0811, 0.3929], ["Ti", 0.5575, 0.105, 0.756], ["O", 0.0551, 0.1007, 0.0981], ["O", 0.065, 0.2965, 0.2671], ["Ti", 0.6333, 0.0894, 0.5138], ["Ti", 0.041, 0.3342, 0.1165], ["O", 0.6951, 0.8259, 0.9955], ["Ca", 0.3298, 0.1266, 0.0233], ["Ti", 0.637, 0.2714, 0.1117], ["O", 0.7894, 0.5633, 0.0223], ["O", 0.3182, 0.9882, 0.8294], ["Ca", 0.0353, 0.5432, 0.5474], ["Ca", 0.8315, 0.809, 0.4833], ["Ti", 0.3309, 0.8563, 0.9257], ["O", 0.369, 0.7317, 0.0488], ["O", 0.1156, 0.3396, 0.7381], ["O", 0.4056, 0.4563, 0.6333], ["Ti", 0.2274, 0.7675, 0.6385], ["O", 0.3331, 0.2797, 0.889], ["O", 0.5809, 0.4337, 0.087], ["O", 0.9754, 0.7631, 0.3493], ["Ca", 0.6587, 0.974, 0.2655], ["O", 0.1837, 0.9253, 0.6516], ["O", 0.7302, 0.2183, 0.471], ["O", 0.6965, 0.0951, 0.0892], ["Ti", 0.3662, 0.6733, 0.2012], ["O", 0.2747, 0.762, 0.299], ["Ca", 0.5395, 0.8182, 0.7071], ["O", 0.9551, 0.7051, 0.1403], ["O", 0.7448, 0.5368, 0.8138], ["Ca", 0.1098, 0.1017, 0.2941], ["O", 0.4802, 0.2306, 0.1362], ["O", 0.9119, 0.3519, 0.5475], ["O", 0.7244, 0.7526, 0.7537], ["Ti", 0.137, 0.813, 0.3597], ["Ti", 0.6512, 0.473, 0.9445], ["Ca", 0.869, 0.3009, 0.344], ["Ca", 0.3563, 0.9763, 0.5133], ["O", 0.7215, 0.3195, 0.9631], ["O", 0.8408, 0.5169, 0.3269], ["O", 0.3722, 0.2934, 0.3701], ["Ti", 0.9643, 0.5908, 0.2724], ["O", 0.5346, 0.9216, 0.1122], ["Ti", 0.7425, 0.6972, 0.9069], ["Ti", 0.9453, 0.6081, 0.0149], ["O", 0.5178, 0.0091, 0.6309], ["O", 0.1592, 0.9587, 0.4292], ["O", 0.086, 0.5547, 0.3569], ["O", 0.0713, 0.9332, 0.8809], ["O", 0.1924, 0.3348, 0.0616], ["O", 0.489, 0.8543, 0.9035], ["O", 0.678, 0.4369, 0.6035], ["O", 0.8994, 0.7265, 0.9104], ["Ti", 0.5318, 0.505, 0.5485], ["Ca", 0.3806, 0.4162, 0.0403], ["O", 0.9338, 0.9298, 0.6084], ["O", 0.6791, 0.1623, 0.6672], ["O", 0.5206, 0.5119, 0.4003], ["O", 0.1578, 0.1531, 0.8952], ["O", 0.0829, 0.899, 0.2133], ["Ti", 0.5418, 0.7657, 0.0521], ["O", 0.873, 0.1081, 0.9263], ["Ca", 0.2232, 0.412, 0.3362], ["Ti", 0.4097, 0.3669, 0.7697], ["O", 0.6704, 0.9906, 0.8272], ["O", 0.0022, 0.3346, 0.9434], ["Ti", 0.7346, 0.6036, 0.6683], ["O", 0.7069, 0.9658, 0.4712], ["O", 0.8578, 0.6343, 0.5828], ["O", 0.371, 0.7942, 0.5908], ["O", 0.1426, 0.3591, 0.5116], ["Ti", 0.4245, 0.1815, 0.2887], ["O", 0.0954, 0.12, 0.6761], ["O", 0.5273, 0.4241, 0.8565], ["Ti", 0.1654, 0.0271, 0.7973], ["O", 0.1586, 0.6141, 0.6841], ["Ti", 0.8649, 0.263, 0.9029], ["O", 0.9946, 0.4887, 0.1374], ["O", 0.2663, 0.7514, 0.8202], ["O", 0.5296, 0.6876, 0.1965], ["O", 0.5879, 0.6345, 0.9571], ["O", 0.2478, 0.936, 0.0394], ["Ti", 0.7678, 0.3012, 0.6093], ["Ti", 0.8733, 0.0907, 0.0988], ["Ti", 0.055, 0.0098, 0.5601], ["Ca", 0.651, 0.5243, 0.2543], ["O", 0.5117, 0.1036, 0.9227], ["Ca", 0.8716, 0.9254, 0.8263], ["O", 0.0156, 0.1441, 0.4767], ["O", 0.9177, 0.9221, 0.0569], ["O", 0.8688, 0.0221, 0.248], ["O", 0.7688, 0.8124, 0.2729], ["O", 0.2899, 0.4792, 0.8597], ["Ti", 0.0849, 0.9545, 0.056], ["Ti", 0.0541, 0.2725, 0.5939], ["O", 0.4664, 0.2304, 0.712], ["Ti", 0.905, 0.8544, 0.2143], ["O", 0.5918, 0.6482, 0.6004], ["O", 0.8861, 0.248, 0.1215]]}, "structure_after_r2scan": {"lattice_angstrom": [[11.277, 0.0, 0.09], [0.0, 11.154, -0.032], [0.09, -0.032, 11.532]], "sites_fractional": [["O", 0.8398, 0.2572, 0.7386], ["O", 0.1319, 0.529, 0.9469], ["O", 0.1563, 0.7254, 0.5283], ["O", 0.669, 0.3037, 0.2378], ["O", 0.2929, 0.0919, 0.3302], ["O", 0.3104, 0.5563, 0.2048], ["Ti", 0.6086, 0.0048, 0.9544], ["Ti", 0.2304, 0.6257, 0.8596], ["Ti", 0.1305, 0.3493, 0.8697], ["O", 0.5295, 0.0708, 0.3874], ["Ti", 0.483, 0.1366, 0.7413], ["O", 0.059, 0.1083, 0.1063], ["O", 0.0597, 0.2812, 0.2853], ["Ti", 0.6154, 0.0787, 0.5269], ["Ti", 0.0518, 0.3006, 0.1345], ["O", 0.7134, 0.8019, 0.9987], ["Ca", 0.3193, 0.1667, 0.9994], ["Ti", 0.6149, 0.2578, 0.1066], ["O", 0.7952, 0.5302, 0.0272], ["O", 0.3282, 0.0263, 0.8285], ["Ca", 0.0674, 0.5378, 0.5728], ["Ca", 0.8162, 0.7907, 0.4824], ["Ti", 0.342, 0.8848, 0.9297], ["O", 0.3605, 0.744, 0.0406], ["O", 0.0794, 0.3668, 0.7282], ["O", 0.4158, 0.4917, 0.6177], ["Ti", 0.2437, 0.7747, 0.6563], ["O", 0.296, 0.3547, 0.877], ["O", 0.5521, 0.4136, 0.0649], ["O", 0.9672, 0.7563, 0.3461], ["Ca", 0.6529, 0.9682, 0.2495], ["O", 0.191, 0.9364, 0.6499], ["O", 0.7313, 0.1968, 0.4798], ["O", 0.6963, 0.0899, 0.0812], ["Ti", 0.3654, 0.7, 0.1997], ["O", 0.2932, 0.7845, 0.3215], ["Ca", 0.5769, 0.8424, 0.6923], ["O", 0.9472, 0.6775, 0.138], ["O", 0.759, 0.5114, 0.8117], ["Ca", 0.0953, 0.0757, 0.3056], ["O", 0.4675, 0.1904, 0.1444], ["O", 0.9006, 0.348, 0.5414], ["O", 0.7499, 0.7383, 0.7671], ["Ti", 0.1352, 0.7673, 0.3791], ["Ti", 0.6425, 0.4537, 0.9269], ["Ca", 0.8524, 0.2935, 0.3427], ["Ca", 0.3437, 0.9529, 0.4681], ["O", 0.7154, 0.3011, 0.9616], ["O", 0.8398, 0.508, 0.3225], ["O", 0.3962, 0.3181, 0.3579], ["Ti", 0.9682, 0.583, 0.2753], ["O", 0.5384, 0.9186, 0.0953], ["Ti", 0.7668, 0.6705, 0.914], ["Ti", 0.9586, 0.5524, 0.0191], ["O", 0.4782, 0.0233, 0.6226], ["O", 0.1244, 0.926, 0.4337], ["O", 0.1037, 0.5807, 0.364], ["O", 0.0801, 0.9479, 0.8821], ["O", 0.2082, 0.3152, 0.0947], ["O", 0.5006, 0.8636, 0.8913], ["O", 0.6786, 0.4442, 0.5929], ["O", 0.9321, 0.675, 0.9134], ["Ti", 0.5493, 0.5359, 0.5327], ["Ca", 0.35, 0.4574, 0.0413], ["O", 0.928, 0.9104, 0.6184], ["O", 0.6219, 0.1889, 0.6669], ["O", 0.5429, 0.5412, 0.3865], ["O", 0.1444, 0.184, 0.8856], ["O", 0.0876, 0.8816, 0.1971], ["Ti", 0.5519, 0.7641, 0.0356], ["O", 0.8837, 0.1112, 0.9296], ["Ca", 0.2226, 0.4077, 0.3319], ["Ti", 0.4017, 0.4131, 0.7559], ["O", 0.6878, 0.9816, 0.8254], ["O", 0.9789, 0.3617, 0.957], ["Ti", 0.7563, 0.5954, 0.6704], ["O", 0.6823, 0.9381, 0.5275], ["O", 0.8842, 0.6234, 0.5902], ["O", 0.3865, 0.7895, 0.6042], ["O", 0.1418, 0.3513, 0.5082], ["Ti", 0.4236, 0.1782, 0.305], ["O", 0.0756, 0.1231, 0.6794], ["O", 0.5453, 0.3951, 0.816], ["Ti", 0.1658, 0.0484, 0.794], ["O", 0.1882, 0.6139, 0.7133], ["Ti", 0.8582, 0.2617, 0.8928], ["O", 0.0195, 0.4709, 0.1567], ["O", 0.2543, 0.7911, 0.8321], ["O", 0.5294, 0.6898, 0.1804], ["O", 0.597, 0.6174, 0.9483], ["O", 0.2607, 0.9699, 0.0413], ["Ti", 0.7531, 0.2945, 0.608], ["Ti", 0.8684, 0.0885, 0.1006], ["Ti", 0.0464, 0.996, 0.5676], ["Ca", 0.6558, 0.5226, 0.2267], ["O", 0.5135, 0.1284, 0.9084], ["Ca", 0.8806, 0.9159, 0.8294], ["O", 0.0039, 0.1313, 0.4794], ["O", 0.922, 0.9167, 0.0516], ["O", 0.866, 0.0116, 0.2451], ["O", 0.7629, 0.8028, 0.2682], ["O", 0.3717, 0.5598, 0.8558], ["Ti", 0.0901, 0.9574, 0.0576], ["Ti", 0.0383, 0.2654, 0.582], ["O", 0.3863, 0.2505, 0.7006], ["Ti", 0.9039, 0.8372, 0.2048], ["O", 0.6344, 0.6714, 0.5833], ["O", 0.8822, 0.2434, 0.1393]]}, "run_times": ["r²SCAN and HSE06 on the channel's crystal in our DFT code (8 atoms): 120 s on 16 vCPUs (Intel Xeon).", "melt and quench of the insulator on the channel with PET-MAD, 10 runs (223 atoms): 451 to 1,627 s each on 16 vCPUs (AMD EPYC, Intel Xeon).", "r²SCAN relaxation of the stack in our DFT code, 10 runs (223 atoms): 188 to 380 s each on 16 vCPUs (AMD EPYC, Intel Xeon).", "melt, quench and vibrations of the glass with PET-MAD, on its energy's gradient, 6 runs (108 atoms): 2,943 to 4,393 s each on 4 vCPUs (AMD EPYC).", "r²SCAN relaxation of the glass in our DFT code, 6 runs (108 atoms): 282 to 635 s each on 16 vCPUs (AMD EPYC, Intel Xeon).", "levels of the glass in our DFT code, once with HSE06 and twice with dielectric-dependent PBE0, 6 runs (108 atoms): 294 to 841 s each on 16 vCPUs (AMD EPYC, Intel Xeon)."]}